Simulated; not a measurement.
{"formula": "ScTa2S6", "space_group": "C2/m", "property": "relaxed structure and formation energy", "method": {"name": "r²SCAN+rVV10", "program": "dft", "known_error": "On layered crystals in our tests, it missed measured formation enthalpies by 0.08 eV per atom and volumes by 1.9% on average. Its competing phases and elements may have used one too. Put on one zero, their energies agreed within 0.13 meV per atom in nine of ten, but about one magnetic run in fifty ended in another state."}, "notes": ["A learned potential took the relaxation's first steps, and DFT finished it. No distortion of lower symmetry was looked for, except any that an order of spins or orbitals brings, so the crystal may be unstable against one.", "The values with spin–orbit coupling rest on a further run, with no atom moved. All the others leave it out.", "The hull is built from a list of measured and predicted phases of these elements, in the same method. Most of those were relaxed by a learned potential and then loosely by DFT, which in a few left the potential's cell as it was.", "In our tests the cohesive energies of 22 transition metals missed by 0.4 eV per atom on average, and a compound carries its elements' errors in proportion.", "The states at the Fermi level are averaged over about 0.1 eV.", "A label such as S1 counts that element's sites, in the structure's order.", "Our list of phases has no other structure of this formula, so none was compared."], "values": {"formation_energy_eV_per_atom": -1.411, "energy_above_hull_meV_per_atom": 23, "cohesive_energy_eV_per_atom": 5.78, "band_gap_eV": 0.0, "states_at_fermi_level_per_eV_per_atom": 0.36, "unenhanced_sommerfeld_coefficient_mJ_per_K2_per_mol_of_atoms": 0.84, "density_g_per_cm3": 5.35, "volume_Å3_per_atom": 20.67, "magnetic_order": "none", "formation_energy_with_spin_orbit_eV_per_atom": -1.407, "band_gap_with_spin_orbit_eV": 0.0, "states_at_fermi_level_with_spin_orbit_per_eV_per_atom": 0.36, "dimensions_of_bonding": 2, "is_polar": false, "nearest_neighbours_Å": {"Ta–S": 2.37, "Sc–S": 2.54}, "neighbours": {"Sc": "6 S (4 at 2.54 and 2 at 2.56 Å) [ScS₆ octahedron, angles 86 to 94°]", "Ta": "6 S at 2.37 to 2.54 Å [TaS₆ octahedron, angles 86 to 94°]", "S1": "2 Ta at 2.46 Å and 1 Sc at 2.56 Å", "S2": "3 Ta (2 at 2.48 and 1 at 2.54 Å)", "S3": "1 Ta at 2.37 Å and 2 Sc at 2.54 Å"}, "shortest_distances_of_other_pairs_Å": {"Sc–Sc": 3.46, "Ta–Ta": 3.46, "Sc–Ta": 3.48}, "lowest_mixture_of_other_formulas": [{"formula": "TaS2", "space_group": "P6_3/mmc", "share_of_atoms": 0.5, "formation_energy_eV_per_atom": -1.209, "structure_is_from": "the Materials Project"}, {"formula": "Sc2S3", "space_group": "Fddd", "share_of_atoms": 0.278, "formation_energy_eV_per_atom": -2.215, "structure_is_from": "the Materials Project"}, {"formula": "TaS3", "space_group": "P2_1/m", "share_of_atoms": 0.222, "formation_energy_eV_per_atom": -0.964, "structure_is_from": "the Materials Project"}], "energy_above_that_mixture_meV_per_atom": 23}, "structure": {"cell": {"a": 13.3, "b": 3.458, "c": 8.423, "beta": 106.17}, "sites": [["Sc", "2a", 0, 0, 0], ["Ta", "4i", 0.3325, 0, 0.6742], ["S", "4i", 0.0346, 0, 0.3152], ["S", "4i", 0.3059, 0, 0.3642], ["S", "4i", 0.3552, 0, 0.9635]], "relaxed_in": "r²SCAN+rVV10", "before_relaxation": {"source": "a calculated one from the Alexandria database", "space_group": "C2/m", "cell": {"a": 14.466, "b": 3.468, "c": 9.018, "beta": 111.88}, "sites": [["Sc", "2a", 0, 0, 0], ["Ta", "4i", 0.3328, 0, 0.6748], ["S", "4i", 0.0413, 0, 0.3042], ["S", "4i", 0.2988, 0, 0.375], ["S", "4i", 0.3616, 0, 0.9528]]}}, "notes_on_the_results": {"notes": ["Through its 6 S, Sc shares edges with 2 Sc and 4 Ta. Through its 6 S, Ta shares edges with 2 Sc and 4 Ta.", "The strongest bonds, judged by their lengths, form layers, and the shortest contact between those is S–S at 3.48 Å.", "The formation energy is relative to hcp Sc (ferromagnetic in r²SCAN+rVV10, unlike the real metal; the moments lower that metal by about 40 meV per Sc atom), bcc Ta and orthorhombic S₈.", "No lower state came from starting with parallel or opposed spins."]}, "run_times": {"relaxation_and_ground_state": ["The learned potential PET-MAD, first guess at the structure, which DFT may not use (9 atoms): 15 s on 4 vCPUs (AMD EPYC).", "r²SCAN+rVV10 single point, 4 runs (9 atoms): from 10 s (200 k-points, light settings) to 12 s (60 k-points, spin-polarised) on 4 vCPUs (AMD EPYC), summing to 43 s.", "r²SCAN+rVV10 single point, 8 runs (spin-polarised, light settings): from 7 s (9 atoms, 200 k-points) to 15 s (18 atoms, 96 k-points) on 16 vCPUs (AMD EPYC), summing to 80 s.", "r²SCAN+rVV10 relaxation, 2 runs (9 atoms): 15 s (480 k-points, 4 steps) and 20 s (225 k-points, 9 steps) on 16 vCPUs (AMD EPYC).", "r²SCAN+rVV10 single point with band energies (9 atoms, 288 k-points, bands at 314 k-points): 15 s on 16 vCPUs (AMD EPYC).", "r²SCAN+rVV10 single point with density of states (9 atoms, 135 k-points, 1,080-point k-mesh for the density of states): 11 s on 16 vCPUs (AMD EPYC).", "r²SCAN+rVV10+SOC single point with density of states (9 atoms, 135 k-points, 1,080-point k-mesh for the density of states): 31 s on 16 vCPUs (AMD EPYC).", "Together these used 50 vCPU-minutes."]}}